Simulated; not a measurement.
{"material": "amorphous Hf₆₁Si₂₄Zr₁₅ oxynitride with 23% N", "nominal_atomic_percent": {"Hf": 21.83, "N": 14.77, "O": 49.44, "Si": 8.59, "Zr": 5.37}, "how_its_cells_were_made": "The learned potential PET-MAD-S 1.6 cooled 6 melts of about 97 atoms (starting temperature 4100 to 4400 K) at 91 to 97 K/ps, with its pressure corrected to DFT's, to 45% of their starting temperature, and then to 300 K in a few ps. VASP, in r²SCAN+rVV10 without spin, then relaxed each glass's atoms and volume at 0 K. Springs kept the hot anions from pairing. So fast a quench leaves more disorder than a real glass has, and the composition may really crystallise or unmix.", "cells": 6, "density": {"method": "The volume that VASP's r²SCAN+rVV10 gave after the learned potential's quench.", "known_error": "It was 4% from the measured density (root mean square) in 45 oxide glasses and dense films.", "g_per_cm3": 7.45}, "thermal_conductivity": {"method": "Calculated by the harmonic theory of Allen and Feldman, in r²SCAN+rVV10 without spin, by our plane-wave PAW DFT code. That relaxed each cell's atoms again at its volume, to 0.003 eV/Å, and found its force constants by perturbation theory, at 500 eV and Γ. They were interpolated to 4×4×4 wavevectors, with the long-ranged forces of the Born charges. A mode's diffusivity sums its couplings to the others by the heat flux, and we gave that sum's delta function a Gaussian's standard deviation of 1.2 to 1.3 meV, which is four spacings of the lower half of the modes. The modes have Bose–Einstein statistics, and the structure is frozen at every temperature. Anharmonicity, the long free paths of sound waves, any electrons' heat and a film's interfaces are left out.", "known_error": "It usually reads low, and it failed its check on films. For about 55 bulk oxide glasses at room temperature, it gave a median 0.8 of the measured value, and 0.65 to 1.1 for eight in ten. About a quarter of those were measured as diffusivities, which we multiplied by our own heat capacities. For 19 oxide and nitride films the median was 0.8 too, but that range was 0.5 to 1.6, and it predicted the changes between one laboratory's films no better than assuming none. In–Zn and In–Ga–Zn oxides read 0.45 to 0.75, and no oxide of Hf or Zr could be checked. Other temperatures are nearly unchecked, and the cold values can be much lower still, as Si₃N₄'s was at 100 K.", "numerical_tests": "In tests on three to fourteen oxide cells each, other k-points, a higher cutoff or HSE06 moved the value at 300 K by under 2%. Twice the atoms moved Al₂O₃'s by 2%, and SiO₂'s by −1 ± 8%. VASP's force constants, with our own sum, agreed within 3% in two cells.", "cautions": ["Some of these results are doubtful; see the notes after them."], "at_300_k_w_per_m_k": 0.735, "its_standard_error_over_the_cells": 0.01, "by_cell_at_300_k_w_per_m_k": {"1": 0.735, "2": 0.693, "3": 0.709, "4": 0.782, "5": 0.773, "6": 0.721}, "thermal_diffusivity_at_300_k_mm2_per_s": 0.313, "by_temperature_w_per_m_k": {"100 K": 0.361, "150 K": 0.497, "200 K": 0.601, "250 K": 0.679, "300 K": 0.735, "400 K": 0.809, "500 K": 0.851, "600 K": 0.877}, "notes_on_the_results": {"cautions": ["In cell 2, some interpolated modes away from Γ are imaginary, and are left out."]}}, "minimum_thermal_conductivity": {"method": "Cahill and Pohl's formula, for comparison, with the speeds of sound from Voigt's averages of VASP's r²SCAN+rVV10 elastic constants. For those a learned potential proposed how the ions follow a strain.", "known_error": "For about 75 oxides and nitrides, the value at 300 K was a median 1.0 times the measured one, and 0.7 to 1.6 for eight in ten. Such cells' Young's moduli average about a fifth under the measured ones, so the speeds are probably a tenth low.", "longitudinal_and_transverse_speeds_km_per_s": [4.93, 2.62], "at_300_k_w_per_m_k": 0.94, "at_high_temperature_w_per_m_k": 1.0}, "thermodynamics": {"method": "Our harmonic sums over the same r²SCAN+rVV10 modes of our DFT code, at constant volume.", "known_error": "They weren't checked against measurements. They leave out anharmonicity, expansion, the glass transition and the configurational entropy.", "heat_capacity_j_per_g_k": {"100 K": 0.129, "150 K": 0.193, "200 K": 0.244, "250 K": 0.285, "300 K": 0.316, "400 K": 0.357, "500 K": 0.383, "600 K": 0.399}, "vibrational_entropy_at_300_k_j_per_k_and_mole_of_atoms": 18.6, "zero_point_energy_mev_per_atom": 76.9}, "vibrations": {"method": "Our sums over the same harmonic r²SCAN+rVV10 modes and Allen–Feldman diffusivities of our DFT code, with the cells pooled. A participation ratio is 1 where all atoms share a mode's energy equally.", "known_error": "They weren't checked against measurements. In four cells of various glasses, VASP's wavenumbers agreed within about 5 cm⁻¹ (root mean square). So small a cell describes the lowest band poorly, and overstates a localised mode's participation ratio.", "columns": ["per cent of the modes", "their mean diffusivity in mm²/s", "per cent of the conductivity at 300 K", "their mean participation ratio at Γ", "per cent of the infrared intensity at Γ, by the Born charges of every cell"], "by_wavenumber_per_cm": {"0 to 100": [8.9, 0.536, 21.1, 0.2, 0.8], "100 to 200": [17.3, 0.343, 25.4, 0.28, 3.6], "200 to 300": [14.7, 0.265, 15.5, 0.36, 12.4], "300 to 400": [12.6, 0.277, 12.4, 0.33, 17.9], "400 to 500": [12.4, 0.269, 10.3, 0.31, 16.9], "500 to 600": [11.3, 0.272, 8.0, 0.29, 15.4], "600 to 700": [6.9, 0.284, 4.2, 0.24, 7.8], "700 to 800": [5.5, 0.185, 1.7, 0.16, 6.2], "800 to 900": [4.4, 0.145, 0.8, 0.11, 7.3], "900 to 1000": [3.7, 0.121, 0.5, 0.08, 6.3], "1000 to 1100": [2.0, 0.092, 0.1, 0.05, 4.2], "1100 to 1200": [0.4, 0.064, 0.0, 0.02, 1.2]}}, "dielectric_response": {"method": "Perturbation theory in r²SCAN+rVV10 by our DFT code, on a shifted 2×2×2 mesh, with the ions' part from the harmonic modes at Γ. One soft mode can dominate that part in a cell, so these are medians over every cell.", "known_error": "These weren't themselves checked against measurements. In 356 oxide cells both constants were a median 2% above those of a method in VASP, whose static constant erred by about 25% against measured oxides. That one was 1.6 to 1.8 times too high for five of nine films with much La or Zr, and only 0.4 to 0.6 of the four highest measured constants, those of Nb₂O₅, SrTa₂O₆, LaLuO₃ and a bismuth borate.", "electronic_dielectric_constant": 4.52, "static_dielectric_constant": 18.9, "mean_born_charges_e": {"Hf": 4.82, "N": -2.91, "O": -2.39, "Si": 3.44, "Zr": 4.99}}, "run_times": ["r²SCAN+rVV10 relaxation, perturbation theory with a field and Allen–Feldman sums in our DFT code, 6 runs (95 to 103 atoms): 622 to 815 s each on 16 vCPUs (AMD EPYC, Intel Xeon)."]}